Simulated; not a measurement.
{"formula": "Na2HfSi2O7", "space_group": "P-1", "property": "point defect", "of": {"defect": "O vacancy", "site": ["O", "2i", 0.3218, 0.7849, 0.0438]}, "method": {"name": "HSE06 supercell at one k-point, with the atoms held where r²SCAN left them after a search in PBEsol, and corrected for its size", "program": "VASP 6.6.1, with our DFT code for the band gap and the permittivities, and pydefect 0.10.1 for the correction", "known_error": "Seven anion vacancies' levels were 0.5 eV from measured ones on average."}, "notes": ["VASP then ran HSE06 on seven of the defect's structures and on the perfect cell, with the atoms held. Those are the states that were stable in r²SCAN or might become so, and the hybrid hasn't tested any other charge. The valence-band top is the perfect cell's highest level, moved by r²SCAN's step from its k-point to the true top, and the gap of 6.5 eV is HSE06's by our DFT code. These values leave out spin–orbit coupling, which hardly changes the ground state's gap.", "A charge more negative than −2 would be unusual for this defect, and isn't counted.", "Only the nearest neighbours are listed, so longer bonds may be left out.", "The remaining notes are on the crystal's structure and ground state.", "The gap in r²SCAN is typically 20 to 30% too narrow, by our tests."], "caution": "Some of these results are doubtful; see the notes after them.", "structure": {"cell": {"a": 5.43, "b": 6.558, "c": 8.839, "alpha": 70.98, "beta": 87.72, "gamma": 86.04}, "sites": [["Na", "2i", 0.2399, 0.3875, 0.1057], ["Na", "2i", 0.2604, 0.1539, 0.5072], ["Hf", "2i", 0.2783, 0.7925, 0.2725], ["Si", "2i", 0.1867, 0.5606, 0.6643], ["Si", "2i", 0.2737, 0.8516, 0.8549], ["O", "2i", 0.0363, 0.0092, 0.7863], ["O", "2i", 0.0978, 0.5062, 0.326], ["O", "2i", 0.2196, 0.6139, 0.8348], ["O", "2i", 0.2167, 0.7804, 0.5138], ["O", "2i", 0.3218, 0.7849, 0.0438], ["O", "2i", 0.3879, 0.3713, 0.6627], ["O", "2i", 0.4738, 0.0701, 0.2463]], "relaxed_in": "r²SCAN", "starting_structure": "a calculated one from the Materials Cloud three-dimensional crystals database, as copied in the data set Massive Atomic Diversity"}, "values": {"host_band_gap_eV": 6.48, "stable_charges": null, "transition_levels": [{"charges": "+2/0", "above_valence_band_eV": 3.51, "below_conduction_band_eV": 2.97}, {"charges": "0/-1", "above_valence_band_eV": 6.19, "below_conduction_band_eV": 0.29}]}, "ground_state": {"method": "r²SCAN", "program": "our DFT code", "energy_above_hull_meV_per_atom": 0, "magnetic_order": "none"}, "notes_on_the_results": {"notes": ["Charges from +2 to −4 were calculated, in a supercell of 96 atoms whose images lie 10.6 Å apart. There, at one mean-value k-point, away from Γ, VASP relaxed 17 defect structures with PBEsol, and then, with r²SCAN, the best at each charge that the defect held. A relaxation stops, often at its first step in the second functional, once it is predicted to gain under 4 meV more in the first or 8 meV in the second, and that gain is counted. One that runs out of steps may have up to 50 meV left. The size correction (after Kumagai and Oba) uses a static permittivity of 8.0 to 12.0 by axis. Of three sites it is on the one that is lowest at a charge of +2, by 0.18 and 0.38 eV in PBEsol. Its other charges were started only there, and on another site its levels may differ. Of the seven sites that O has, only three were calculated.", "The study in r²SCAN has these doubts. At a charge of −3, but for the move of the conduction-band bottom to HSE06's, electrons are bound hardly more deeply than in the perfect crystal, if at all, and may lie on the host. So that charge isn't counted. The closed shell at a charge of −2 came out unstable beside a stable open one, from whose structure it wasn't started. So a lower form or spin of it may have been missed, and its energy and levels aren't settled. Whether a charge more negative than −2 is stable isn't known, since that turns on an energy that this method can't give. The hybrid ran only on its structures, so a level beside a charge of −2 and −3 isn't settled here either.", "As the Fermi level rises through the gap, the defect's charge seems to go from +2 to 0, then −1, then −3. (+2/0) lies 3.51 eV above the valence-band top and 2.97 eV below the conduction-band bottom. It takes more than one electron at once (negative U), and there the charge +1 lies 0.53 eV higher. (0/−1) lies 6.19 eV above the valence-band top and 0.29 eV below the conduction-band bottom. (−1/−3) isn't settled, and came out 6.26 eV above the valence-band top and 0.22 eV below the conduction-band bottom. It takes more than one electron at once (negative U), and there the charge −2 lies 0.22 eV higher.", "Counting from the valence-band top, the study from r²SCAN's energies, in the same gap, has (+2/0) at 3.43 eV; (0/−1) at 6.11 eV; (−1/−3) at 6.17 eV. Not all of that study's levels are settled.", "At a charge of +2, one Si atom nearby moves 1.1 Å away from the site, and then has 4 O at 1.57 to 1.75 Å. At a charge of 0, its nearest Si (at first 1.61 Å away) moves about 0.3 Å inwards. At a charge of −1, with one unpaired electron and 81% of the atoms' spin on one Hf, its nearest Si (at first 1.61 Å away) moves about 0.35 Å inwards. At a charge of −3, with one unpaired electron and 70% of the atoms' spin on one Hf, one Si atom nearby moves 1.1 Å towards the site, and then has 3 O at 1.69 Å.", "That near the conduction-band bottom, and at so high a charge, (−1/−3) may not lie in the gap at all, given the error of the correction for the cell's size. At a charge of −3 the defect has more electrons than its kind usually holds. The extra electrons may be trapped on the host's atoms beside it, and no run shows whether they would be lower if trapped far away.", "HSE06 often makes so wide a gap too narrow, by a few tenths of an eV or, in the widest, by over 2 eV, so levels may lie further from one edge or both than is given, and one just inside the true gap may be missed."]}, "run_times": {"this_property": ["Our DFT code, r²SCAN single point (24 atoms, 45 k-points): 7 s on 16 vCPUs (AMD EPYC).", "Our DFT code, HSE06 single point (24 atoms, 18 k-points): 53 s on 16 vCPUs (AMD EPYC).", "Our DFT code, r²SCAN single point with band energies (24 atoms, 72 k-points, bands at 4 k-points): 9 s on 16 vCPUs (AMD EPYC).", "Our DFT code, r²SCAN DFPT Γ-point phonons, permittivity and Born charges with their ground state (24 atoms, 45 k-points, further k-points of its own for the field's response): 70 s on 16 vCPUs (AMD EPYC).", "pydefect, finite-size charge corrections, 26 runs: 2 to 3 s each on 4 vCPUs, summing to 62 s.", "Its runs, timed or not, include those on the perfect crystal, and the semilocal search for the defect's structures."]}}